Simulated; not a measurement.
{"formula": "Sc3Pd2Zn", "space_group": "P4/mmm", "property": "plasma frequency and Fermi velocity", "method": {"name": "r²SCAN", "program": "The DFT code and BoltzTraP2 26.3.1", "known_error": "In our tests on 28 metals, its plasma frequencies missed the measured ones by 13% in the median and were mostly too high, most of all in the magnets Fe and FeSn, at 1.7 and 2.6 times the measured."}, "notes": ["BoltzTraP2 interpolated the bands from 1125 irreducible k-points. The sums over the Fermi surface are at 300 K, without spin–orbit coupling. The plasma frequency is Drude's, unscreened. All electrons are taken to have one mean free path λ, which isn't calculated. Correlations that make electrons heavier are left out."], "structure": {"cell": {"a": 3.321, "c": 9.809}, "sites": [["Sc", "1a", 0, 0, 0], ["Sc", "2g", 0, 0, 0.3301], ["Pd", "2h", 0.5, 0.5, 0.1655], ["Zn", "1d", 0.5, 0.5, 0.5]], "relaxed_in": "r²SCAN", "starting_structure": "a calculated one from the Open Quantum Materials Database"}, "values": {"plasma_frequency_eV": 4.88, "rms_fermi_velocity_1e5_m_per_s": 5.29, "resistivity_times_mean_free_path_1e-16_ohm_m2": 11.4, "lowest_plasma_frequency_eV": 3.29, "highest_plasma_frequency_eV": 5.51, "resistivity_times_mean_free_path_along_best_axis_1e-16_ohm_m2": 9.15, "resistivity_times_mean_free_path_along_worst_axis_1e-16_ohm_m2": 22.4}, "ground_state": {"method": "r²SCAN", "program": "dft", "energy_above_hull_meV_per_atom": 0, "magnetic_order": "none"}, "notes_on_the_results": {"notes": ["The plasma frequency is 5.51 eV in the ab plane and 3.29 along c, with a root mean square of 4.88. On their own k-mesh, these sums have 0.59 states per eV and atom at the Fermi level.", "The resistivity times λ is 9.15 × 10⁻¹⁶ Ω m² in the ab plane and 22.4 along c, with a harmonic mean of 11.4."]}, "run_times": {"this_property": ["r²SCAN single point with band energies, 5 runs (6 atoms, 392 k-points): from 11 s (bands at 84 k-points) to 24 s (bands at 320 k-points) on 4 vCPUs (AMD EPYC), summing to 95 s.", "r²SCAN single point with band energies, 2 runs (6 atoms, 392 k-points): 10 s (bands at 462 k-points) and 16 s (bands at 1,125 k-points) on 16 vCPUs (AMD EPYC).", "BoltzTraP2, band interpolation and Boltzmann transport, 4 runs (6 atoms, 6 bands): from 6 s (84 irreducible k-points) to 21 s (1,125 irreducible k-points) on 4 vCPUs (AMD EPYC), summing to 45 s.", "Together these used 16 vCPU-minutes."]}}